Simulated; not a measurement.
{"property": "core-level binding energies and their shifts (XPS)", "surface": "α-cristobalite SiO₂(101) with 4.9 single silanols per nm²", "species": "SiH2(NMe2)2 (bis(dimethylamino)silane), adsorbed whole. No atom of it is within bonding distance of the surface. It accepts 2 hydrogen bonds.", "structure_from": "r²SCAN+rVV10 in our DFT code relaxed it, after a search with a learned potential. It's the lowest structure found in which the adsorbate stays whole, and its reactions, which may lead lower, weren't searched for. In that functional it lies at -0.93 eV from the clean slab and the free adsorbate.", "series": ["Core levels after adsorption of the dimethylaminosilanes on α-cristobalite SiO₂(101) with 4.9 single silanols per nm², changing the number of amino groups", "Core levels after adsorption of the disubstituted silanes, SiH2X2, on α-cristobalite SiO₂(101) with 4.9 single silanols per nm², changing the group X", "Core levels after adsorption of SiH2(NMe2)2 on hydroxylated crystalline oxides, changing the oxide", "Core levels after adsorption of SiH2(NMe2)2 on hydroxylated SiO₂, changing its form and face", "Core levels after adsorption of SiH2(NMe2)2 on the metals, nitrides and oxides that meet in selective deposition, changing the surface"], "slab": "The slab was cut from the bulk crystal, with two sheets of tetrahedra. Its lowest layers are held at the bulk's places, and their cut bonds are capped with H. Its top was annealed with the learned potential PET-MAD-S 1.6, and r²SCAN+rVV10 then chose among several forms. Here its cell has 64 O, 33 Si, 30 H, 4 C and 2 N in all, on 1.63 nm², which makes 0.61 of the added species per nm².", "definition": "A binding energy is the energy that takes one electron out of that atom's core shell, with the other electrons relaxed and the nuclei held, as in the main line of an X-ray photoelectron spectrum (XPS). It counts from the clean face's vacuum level, with the substrate's own lines held where they are on the clean face, as spectra are aligned in practice. A measured spectrum counts from the sample's Fermi level, and so lies several eV lower, so it's the distances between the lines here, the substrate's included, that compare with one. A shift is this line less the other, so that a positive one is a higher binding energy. Its initial-state part is the change in the depth of the shell's Kohn–Sham level without a hole, and its final-state part is the rest, which is negative where the hole is better screened. Satellites, multiplets and vibrations are left out.", "method": "Plane-wave PAW DFT in VASP 6.6.1, in r²SCAN, HSE06 and PBEsol, all on that one structure, with a cutoff of 450 eV, real-space projectors, Gaussian smearing of 0.05 eV, the Γ point, and the Coulomb kernel cut off across the vacuum. The PAW files are O, Si_GW, H, C and N_GW. Each energy is the difference of two self-consistent total energies, with and without the hole (ΔSCF). The hole is spherical and has no spin, and the rest of the core is frozen. The runs have no spin. The electron leaves the slab. Our own classical correction turns the thin slab, with a hole in every cell, into a thick solid with one hole. It treats the hole as a charge in a layered dielectric (after Komsa and Pasquarello, Phys. Rev. Lett. 110, 095505, 2013), whose permittivity is the slab's own answer to a field in r²SCAN. With a hole the bands' fillings are held, with few or no empty bands, so VASP's warnings of too few bands and of their order are expected. The energy is minimised until a step gains under 3 meV, or for at most 16 steps (twice, if those still gain over 30), in PBEsol from the ground state's orbitals, and then in each other functional from the last one's. That aims at the state which grows out of the ground state, though where the hole pulls an empty level down, electrons can drift into it. Charges are Bader's, from critic2, and count the hole's own. They're only a rough guide to a shift, since a hole makes its atom's basin swell, and the border between two atoms of one element moves easily. So a species' gain of Bader electrons overstates what the hole draws from the slab, most of all where its atom is bonded to the surface. A bond here is a distance within about 0.4 Å of the sum of two covalent radii.", "scale": "The calculation gives only differences, so each functional is made to match one measured line of each element, which no shift depends on: Si 2p3/2 at 107.1 eV in SiH4 gas (our estimate from the 107.3 eV that Ozaki et al., 2016 give for Si 2p, which we take for the doublet's centre); N 1s at 405.52 eV in NH3 gas (as given by Jana and Herbert, 2023); C 1s at 290.84 eV in CH4 gas (as given by Wang and Chong, 2025); O 1s at 539.9 eV in H2O gas (as given by Ozaki et al., 2016).", "known_errors": "Our lab check was on OH, water and small molecules on oxides, half of them on TiO₂. r²SCAN missed 14 measured shifts between two lines of one element in one sample by 0.30 eV on average, or 11% of their mean size (HSE06 by 0.31 eV and PBEsol by 0.29 eV), and by 1.1 at most, and had the right sign in 14 of the 14 of 0.2 eV or more. It missed 4 distances between lines of unlike elements by 0.34 eV on average, or 0.16% (HSE06 by 0.26 eV and PBEsol by 0.53 eV), and by 0.5 at most. That met our own marks. It had no case like this one, with such a species on this sort of substrate, so these values' errors may be larger. On the molecules by which we chose the PAW files, r²SCAN's shifts differed on average from those of all-electron PySCF, whose whole core relaxes, by 0.18 eV for Si (7%; 6 molecules; 0.11 eV in the final-state part alone), 0.04 eV for N (1%; 8 molecules; 0.02 eV in the final-state part alone), 0.05 eV for C (1%; 10 molecules; 0.03 eV in the final-state part alone) and 0.03 eV for O (2%; 8 molecules; 0.05 eV in the final-state part alone). In tests on a few insulators and semiconductors, a line moved by 0.03 eV on average and 0.16 at most with the holes twice as far apart, at the same coverage (21 holes, in PBEsol); by 0.03 eV on average and 0.10 at most with a thicker slab (9 holes, in PBEsol); by 0.01 eV on average and 0.08 at most with a finer k-mesh (15 holes, in PBEsol); by 0.03 eV on average and 0.13 at most with a cutoff of 600 eV and exact projectors (9 holes, in r²SCAN). Between our thin slabs of one compound, the distance of the substrate's own lines from each other varies by up to about 0.4 eV (0.7 in SrTiO₃). No shift of a surface species from a free molecule was checked against measurements, and such a one also has the error of the face's vacuum level. The lines are for this coverage, and include the field of the species in the other cells. In three PBEsol tests outside metals, a quarter of the coverage moved a line by 0.14 to 0.37 eV, or 14 to 27% of the species' change to the vacuum level. A line also depends on its structure: bonds 0.02 Å shorter moved one molecule's Hf 4f by 0.22 eV.", "substrate": {"about": "Its own lines are of a hole on one atom near the clean slab's middle, which is only 4 Å under its outermost atoms, moved by their initial-state shifts to the mean of that element's atoms there.", "binding_energy_eV": {"Si 2p3/2": {"r²SCAN": 108.64, "HSE06": 108.69, "PBEsol": 108.4}, "O 1s": {"r²SCAN": 537.97, "HSE06": 537.95, "PBEsol": 537.94}}, "electronic_permittivity_in_the_slab's_middle_in_r²SCAN": 2.2, "change_of_the_vacuum_level_from_the_clean_face's_in_r²SCAN_eV": -0.83}, "lines": [{"line": "Si 2p3/2", "atom": "Si1", "which_is": "Si in SiH2(NMe2)2 (which has no bond to the surface), bonded to 2 H and 2 N", "atoms_like_it_with_itself": 1, "bond_lengths_ang": {"H": [1.47, 1.48], "N": [1.74, 1.74]}, "height_over_the_clean_face's_outermost_heavy_atom_ang": 1.3, "binding_energy_eV": {"r²SCAN": 106.83, "HSE06": 106.88, "PBEsol": 106.74}, "shifts": [{"from": "the substrate's own line", "eV": {"r²SCAN": -1.81, "HSE06": -1.81, "PBEsol": -1.66}, "initial-state_part_in_r²SCAN_eV": -1.37, "final-state_part_in_r²SCAN_eV": -0.44}, {"from": "free SiH2(NMe2)2's Si bonded to 2 H and 2 N", "eV": {"r²SCAN": 0.49, "HSE06": 0.5, "PBEsol": 0.46}, "initial-state_part_in_r²SCAN_eV": 1.22, "final-state_part_in_r²SCAN_eV": -0.73}], "in_r²SCAN": {"bader_charge_without_and_with_the_hole_e": [2.84, 2.4], "species'_gain_of_bader_electrons_with_the_hole": 0.08, "correction_for_the_hole's_images_already_included_eV": 2.23}}, {"line": "N 1s", "atom": "N2", "which_is": "N in SiH2(NMe2)2 (which has no bond to the surface), bonded to 2 C and Si", "atoms_like_it_with_itself": 2, "bond_lengths_ang": {"C": [1.46, 1.46], "Si": [1.74]}, "hydrogen_bonds": ["accepted from O, 1.85 Å from the H"], "height_over_the_clean_face's_outermost_heavy_atom_ang": 1.9, "binding_energy_eV": {"r²SCAN": 404.69, "HSE06": 404.72, "PBEsol": 404.82}, "shifts": [{"from": "free SiH2(NMe2)2's N bonded to 2 C and Si", "eV": {"r²SCAN": 0.7, "HSE06": 0.69, "PBEsol": 0.67}, "initial-state_part_in_r²SCAN_eV": 1.47, "final-state_part_in_r²SCAN_eV": -0.77}], "in_r²SCAN": {"bader_charge_without_and_with_the_hole_e": [-1.55, -1.35], "species'_gain_of_bader_electrons_with_the_hole": 0.1, "correction_for_the_hole's_images_already_included_eV": 2.27}}, {"line": "C 1s", "atom": "C3", "which_is": "C in SiH2(NMe2)2 (which has no bond to the surface), bonded to 3 H and N", "atoms_like_it_with_itself": 4, "bond_lengths_ang": {"H": [1.09, 1.1, 1.1], "N": [1.46]}, "height_over_the_clean_face's_outermost_heavy_atom_ang": 2.4, "binding_energy_eV": {"r²SCAN": 291.65, "HSE06": 291.67, "PBEsol": 291.6}, "shifts": [{"from": "free SiH2(NMe2)2's C bonded to 3 H and N", "eV": {"r²SCAN": 0.4, "HSE06": 0.4, "PBEsol": 0.36}, "initial-state_part_in_r²SCAN_eV": 1.02, "final-state_part_in_r²SCAN_eV": -0.62}], "in_r²SCAN": {"bader_charge_without_and_with_the_hole_e": [0.32, -0.77], "species'_gain_of_bader_electrons_with_the_hole": 0.06, "range_of_the_like_atoms'_initial-state_shifts_from_this_one_eV": [-0.02, 0.16], "correction_for_the_hole's_images_already_included_eV": 2.31}}], "agreement_of_the_functionals": {"shifts_whose_sign_they_agree_on": 4, "shifts_whose_sign_they_disagree_on": 0, "their_mean_span": "0.06 eV, or 8% of the shifts' mean size"}, "clean_face's_top_atoms'_binding_energies_in_r²SCAN_eV": ["Si bonded to 4 O, 1.4 Å deep: 108.74", "Si bonded to 4 O, 1.8 Å deep: 108.64", "Si bonded to 4 O, 2.3 Å deep: 108.73", "Si bonded to 4 O, 2.9 Å deep: 108.63"], "structure": {"about": "In Å, with z along the outward normal. The atoms with lines are numbered, and the rest of the species and the slab's nearest atoms follow.", "cell_ang": [[12.857, 0.0, 0.0], [-2.052, 12.692, 0.0], [0.0, 0.0, 23.0]], "atoms": ["Si1 0.00 0.00 0.00", "N2 1.59 0.27 0.64", "C3 -1.10 -2.27 1.12", "H -0.54 1.36 -0.21", "H 0.26 -0.83 -1.19", "C -2.02 -0.16 1.90", "N -1.25 -0.84 0.86", "H -2.13 0.90 1.66", "H -3.02 -0.60 1.97", "H -1.55 -0.25 2.89", "H -2.09 -2.75 1.14", "H -0.51 -2.74 0.33", "H -0.61 -2.46 2.08", "C 1.80 1.24 1.71", "C 2.58 -0.81 0.66", "H 2.80 1.69 1.63", "H 1.07 2.05 1.64", "H 1.72 0.79 2.71", "H 2.38 -1.51 -0.15", "H 2.56 -1.36 1.61", "H 3.58 -0.40 0.51", "H 2.11 1.29 -0.81", "H -2.52 -0.95 -0.48", "O 0.41 -4.39 -1.24", "O 1.97 -2.67 -2.58", "O 0.75 0.67 -3.45", "O -1.75 0.60 -2.60", "O -0.61 -2.79 -3.02", "H -2.08 -4.48 -1.22", "O -3.24 -1.03 -1.14", "O 2.36 1.83 -1.60", "H 5.88 1.05 -1.18", "H 0.65 -5.32 -1.17", "O 3.09 -0.30 -3.06", "Si 0.70 -3.66 -2.67", "Si 2.26 1.09 -3.04", "O -0.55 2.89 -3.19", "Si -0.71 1.34 -3.59", "O -2.98 -4.68 -1.53", "Si 3.00 -1.84 -3.52", "O 6.20 -1.39 -1.58", "Si -3.01 -0.42 -2.62"]}, "run_times": ["the ground state of a slab in VASP, in PBEsol and then r²SCAN and then HSE06, with its answer to a field (133 atoms): 2,481 s on 16 vCPUs (Intel Xeon).", "a core hole of a slab in VASP, in PBEsol and then r²SCAN and then HSE06, 3 runs (133 atoms): 547 to 709 s each on 16 vCPUs (AMD EPYC, Intel Xeon)."]}